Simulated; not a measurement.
{"formula": "Nb2Ru5SiB2", "space_group": "P4/mbm", "property": "optical response and colour of a metal", "method": {"name": "r²SCAN", "program": "dft", "known_error": "In our tests on 21 metals, its reflectance near 633 nm missed the measured one by 4 percentage points in the median, but by 19 to 28 in copper, TiN and AuAl₂, and in an earlier test by 38 in VN."}, "notes": ["The spectrum is that of independent particles, without local fields or spin–orbit coupling. The free electrons' damping isn't calculated, but taken as 0.1 eV. The transitions between bands are smeared by 0.1 eV, and their lifetimes, which would smooth peaks and dips, are left out.", "A reflectance is a flat surface's at normal incidence, and the colour is that of its mirror reflection in daylight. They and ε are means over polarisations. The film is free-standing and has that mean ε, and the sunlight is AM1.5G. The sphere is far smaller than the wavelength, and a value for a range is a mean over photon energy. The dip is the lowest clear local minimum from 390 to 750 nm, and its place is only rough.", "The lowest plasmon is taken as the first energy at which ε₁ rises through zero with an ε₂ under 2, or under 5 if that zero is sharp."], "structure": {"cell": {"a": 9.218, "c": 2.941}, "sites": [["Nb", "4g", 0.1768, 0.6768, 0], ["Ru", "2c", 0, 0.5, 0.5], ["Ru", "8j", 0.0671, 0.2113, 0.5], ["Si", "2a", 0, 0, 0], ["B", "4g", 0.3754, 0.8754, 0]], "relaxed_in": "r²SCAN", "starting_structure": "a calculated one from the Alexandria database"}, "values": {"unscreened_plasma_energy_of_free_electrons_eV": 3.45, "least_unscreened_plasma_energy_over_polarisations_eV": 1.8, "polarisation_of_plasmon_and_onset": "along c", "lowest_plasmon_eV": null, "interband_onset_eV": null, "reflectance_percent": {"450 nm": 52, "550 nm": 55, "633 nm": 54, "650 nm": 54}, "permittivity_at_633_nm": {"ε1": 20, "ε2": 27}, "dip_in_reflectance": {"wavelength_nm": 420, "reflectance_percent": 51}, "interband_ε2": {"0.5 eV": 37, "0.75 eV": 8.7, "1 eV": 8.1, "1.25 eV": 14, "1.5 eV": 23, "2 eV": 28, "3 eV": 22, "5 eV": 15}, "colour_CIELAB": {"L*": 79, "a*": -1, "b*": 2, "C*": 2}, "sunlight_absorbed_by_an_opaque_piece_percent": 47, "daylight_through_a_10_nm_film_percent": 15, "width_of_hyperbolic_range_eV": 0.01, "absorption_of_a_small_sphere_in_water_um2_per_um3": {"400 to 700 nm": 7.7, "700 to 1350 nm": 2.5}, "mean_interband_ε2_from_800_to_2500_nm": 15}, "ground_state": {"method": "r²SCAN", "program": "dft", "energy_above_hull_meV_per_atom": 0, "magnetic_order": "none"}, "notes_on_the_results": {"notes": ["The free electrons' plasma energy is 3.45 eV (1.8 across c and 5.4 along c). The plasmon is given for light polarised along c, where the crystal conducts best. That polarisation's ε₁ first rises through zero at 0.89 eV, but with an ε₂ of 8.4 that is too damped to count as a plasmon. That polarisation has no plasmon up to 24 eV.", "Up to 8 eV, the mean ε₂ of the transitions between bands has a local peak of 28 at 2.2 eV. For light polarised along c, the ε₂ of the transitions between bands is already over 1 at 0.3 eV, the lowest energy that is looked at, so no onset is given.", "At 633 nm, depending on the polarisation, it reflects 56% across c and 51% along c, a contrast of 5 points.", "Between 0.5 and 5 eV, a small sphere of it in water absorbs with its most prominent peak at 0.86 eV, where its cross-section for each volume is 5.2 μm² per μm³ and ε is −3.9 + 8.2i for the polarisation that absorbs most. By 5 eV that cross-section has risen further, to 35. The sphere's plasmon needs ε₁ near −3.5 and a small ε₂.", "From 3.59 eV to 4.20 eV, ε₁ is negative for one polarisation and positive for another, and that is the widest of several such stretches. But to count as hyperbolic it has to be larger in size than ε₂ in both, and no such range is 0.05 eV wide. Within that stretch it comes nearest at 3.80 eV, where ε is −2.3 + 22i across c and 6.7 + 25i along c."]}, "run_times": {"this_property": ["r²SCAN single point with independent-particle optics (20 atoms, 256 k-points, 150 empty bands, k·p interpolation between the k-points): 68 min on 4 vCPUs (Intel Xeon Platinum 8488C)."]}}